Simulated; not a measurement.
{"formula": "K5AgO2S", "space_group": "P4/mmm", "property": "point defect", "of": {"defect": "K vacancy", "site": ["K", "1a", 0, 0, 0]}, "method": {"name": "HSE06 supercell at one k-point, with the atoms held where r²SCAN+rVV10 left them after a search in PBEsol, and corrected for its size", "program": "VASP 6.6.1, with our DFT code for the band gap and the permittivities, and pydefect 0.10.1 for the correction", "known_error": "This sort of defect wasn't checked systematically, but donors' levels deeper than 0.1 eV were 0.3 eV from measured ones on average, and anion vacancies' 0.5 eV; it binds localised holes less deeply than our study in r²SCAN, by up to 2 eV in the widest gaps."}, "notes": ["The remaining notes are on the crystal's structure and ground state.", "r²SCAN+rVV10 puts Cu's and Ag's filled d levels too high, so such a compound's gap is typically 0.6 to 1.1 eV too narrow, and can close."], "caution": "Some of these results are doubtful; see the notes after them.", "structure": {"cell": {"a": 5.166, "c": 9.114}, "sites": [["K", "1a", 0, 0, 0], ["K", "4i", 0, 0.5, 0.2394], ["Ag", "1b", 0, 0, 0.5], ["O", "2g", 0, 0, 0.2803], ["S", "1c", 0.5, 0.5, 0]], "relaxed_in": "r²SCAN+rVV10", "starting_structure": "a calculated one from the Open Quantum Materials Database"}, "values": {"host_band_gap_eV": 2.93, "stable_charges": [0, -1], "further_charges_may_be_stable": true, "transition_levels": [{"charges": "0/-1", "above_valence_band_eV": null, "below_conduction_band_eV": null}]}, "ground_state": {"method": "r²SCAN+rVV10", "program": "our DFT code", "energy_above_hull_meV_per_atom": 33, "magnetic_order": "none"}, "notes_on_the_results": {"notes": ["Charges from +1 to −1 were calculated, in a supercell of 54 atoms whose images lie 11.6 Å apart. There, at one mean-value k-point, away from Γ, VASP relaxed ten defect structures with PBEsol, and then, with r²SCAN+rVV10, the best at each charge that the defect held. A relaxation stops, often at its first step in the second functional, once it is predicted to gain under 4 meV more in the first or 8 meV in the second, and that gain is counted. One that runs out of steps may have up to 50 meV left. The size correction (after Kumagai and Oba) uses a static permittivity of 7.2 to 8.4 by axis. Of two sites it is on the one that is lowest at a charge of −1, by 0.41 eV in PBEsol. Its other charges were started only there, and on another site its levels may differ.", "VASP then ran HSE06 on two of the defect's structures and on the perfect cell, with the atoms held. Those are the states that were stable in r²SCAN or might become so, and the hybrid hasn't tested any other charge. The valence-band top is the perfect cell's highest level, moved by r²SCAN's step from its k-point to the true top, and the gap of 2.9 eV is HSE06's by our DFT code.", "As the Fermi level rises through the gap, the defect's charge goes from 0 to −1. (0/−1) isn't settled: at a charge of 0, the study in r²SCAN, with self-interaction taken out, traps its hole, and the hybrid binds it less than that study does, and by under 0.6 eV if at all, on a structure from that study. It isn't known whether the defect can turn positive.", "Counting from the valence-band top, the study from r²SCAN+rVV10's energies, in the same gap, has (0/−1) at 1.03 eV. That study's energy at a charge of 0 isn't plain r²SCAN's, whose self-interaction tends to spread a carrier. The trapped hole's energy is taken from its orbital, as calculated in the same structure without that carrier.", "At a charge of −1, its 2 nearest O (at first 2.55 Å away) move by under 0.05 Å on average.", "With self-interaction taken out, the study in r²SCAN traps a hole 1.03 eV from the valence-band top, at a charge of 0. Methods can differ by half an eV or more on such a carrier, even on one structure.", "These further numbers aren't settled. A state at a charge of 0 isn't counted, since a carrier is bound less than in r²SCAN with its self-interaction taken out. If it is counted, then by HSE06's own states, at 0 and −1, (0/−1) lies 0.43 eV above the valence-band top. The energy of so spread a hole depends on the cell. At its one k-point, the perfect crystal's highest filled level lies 0.00 eV below the valence-band top, and the hole gains up to 0.09 eV by exchange with itself.", "No starting structure put a second hole into the first one's distortion, so a state with two may lie lower than any here, which would deepen its level or add one.", "HSE06 often makes so wide a gap too narrow, by a few tenths of an eV or, in the widest, by over 2 eV, so levels may lie further from one edge or both than is given, and one just inside the true gap may be missed."]}, "run_times": {"this_property": ["Our DFT code, r²SCAN single point, 2 runs (9 atoms): 5 s (75 k-points) and 7 s (150 k-points) on 4 vCPUs.", "Our DFT code, r²SCAN single point with band energies, 3 runs (9 atoms): from 5 s (75 k-points, bands at 22 k-points) to 15 s (75 k-points, bands at 45 k-points) on 4 vCPUs (Intel Xeon), summing to 34 s.", "Our DFT code, HSE06 single point with band energies (9 atoms, 75 k-points, bands at 3 k-points): 51 s on 16 vCPUs (Intel Xeon).", "Our DFT code, r²SCAN DFPT Γ-point phonons, permittivity and Born charges with their ground state (9 atoms, 64 k-points, further k-points of its own for the field's response): 59 s on 4 vCPUs (Intel Xeon Platinum 8488C).", "pydefect, finite-size charge corrections, 13 runs: 2 to 4 s each on 4 vCPUs (AMD EPYC), summing to 41 s.", "Its runs, timed or not, include those on the perfect crystal, and the semilocal search for the defect's structures."]}}